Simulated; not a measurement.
{"formula": "Li4AsF", "space_group": "Cmc2_1", "property": "Bader charges", "method": {"name": "r²SCAN, with Bader's analysis of the density", "program": "our DFT code", "known_error": "In our tests on over 100 crystals, our DFT code's and VASP's mean charges of an element differed by 0.01 e in the median, and by about 0.3 e at most, in perchlorates, where our DFT code's match a calculation with all the electrons."}, "notes": ["A Bader charge is not an oxidation state: in a salt it's usually smaller, and in an alloy it also counts how the atoms share the space.", "Our own script averages the atoms' charges, and gives any maximum of the density on a bond between two like atoms of a non-metal or metalloid to those atoms.", "The remaining notes are on the crystal's structure and ground state.", "The gap in r²SCAN is typically 20 to 30% too narrow, by our tests."], "values": {"mean_charges_e": {"Li": 0.87, "As": -2.5, "F": -1.0}, "mean_basin_volumes_Å3": {"Li": 3.5, "As": 48.9, "F": 15.6}}, "structure": {"cell": {"a": 4.317, "b": 13.505, "c": 5.404}, "sites": [["Li", "4a", 0, 0.0322, 0], ["Li", "4a", 0, 0.1779, 0.4019], ["Li", "4a", 0, 0.2017, 0.8941], ["Li", "4a", 0, 0.4272, 0.1644], ["As", "4a", 0, 0.3638, 0.6492], ["F", "4a", 0, 0.0864, 0.6712]], "relaxed_in": "r²SCAN", "starting_structure": "a calculated one from the Alexandria database"}, "ground_state": {"method": "r²SCAN", "program": "our DFT code", "energy_above_hull_meV_per_atom": 55, "magnetic_order": "none"}, "run_times": {"this_property": ["Our DFT code, r²SCAN single point with Bader charges (12 atoms, 240 k-points): 12 s on 4 vCPUs (Intel Xeon)."]}}